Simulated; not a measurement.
{"formula": "KCu4S3", "space_group": "P4/mmm", "property": "shifts of the vibrations at Γ with pressure", "method": {"name": "harmonic modes at Γ, from force constants by perturbation theory in r²SCAN, in cells with 2% less and more volume, with the shape and atoms relaxed", "program": "The DFT code, with our own scripts for the modes and their slopes", "known_error": "In our only test on a metal, Sb, the slope was nearly twice the measured one, while in 14 insulators without moments, half of 62 measured slopes, all under 10 cm⁻¹ per GPa, were met within 0.4."}, "notes": ["A Grüneisen parameter is −d ln ν/d ln V, and a slope is that times the frequency over the bulk modulus, both at zero pressure and 0 K.", "In our tests, two codes' Grüneisen parameters differed by up to 0.15 for lines above 170 cm⁻¹, and mostly by up to 0.4 for those from 90 to 150, and none under 90 was compared. For a line near 90 cm⁻¹ that pressure softens fast, they were −5.9 and −4.4.", "In our tests on 20 non-magnetic metals in r²SCAN, 1.5 times the k-points along each axis changed the highest line's Grüneisen parameter by 3% or less in 18, and by 10 and 14% in the other two.", "The k-points can move a metal's low modes far: in our tests a denser mesh raised one by half in one metal, and made a large imaginary one real in another."], "caution": "Some of these results are doubtful; see the notes after them.", "values": {"highest_mode_slope_cm-1_per_GPa": 5.6, "highest_mode_gruneisen_parameter": 1.01, "least_gruneisen_parameter_of_modes_from_50_cm-1": 0.91, "modes": [{"frequency_cm-1": 61, "symmetry": "Eg", "allowed_in": "Raman", "gruneisen_parameter": 2.2, "slope_cm-1_per_GPa": 2.5, "kinetic_energy_and_motion": "Cu 85%, S 15%"}, {"frequency_cm-1": 74, "symmetry": "Eu", "allowed_in": "infrared", "gruneisen_parameter": 4.3, "slope_cm-1_per_GPa": 6.0, "kinetic_energy_and_motion": "Cu 66%, K 26%"}, {"frequency_cm-1": 84, "symmetry": "B2u", "allowed_in": "neither Raman nor infrared", "gruneisen_parameter": 2.0, "slope_cm-1_per_GPa": 3.2, "kinetic_energy_and_motion": "Cu 100%"}, {"frequency_cm-1": 92, "symmetry": "Eg", "allowed_in": "Raman", "gruneisen_parameter": 3.3, "slope_cm-1_per_GPa": 5.9, "kinetic_energy_and_motion": "Cu 89%"}, {"frequency_cm-1": 96, "symmetry": "B1g", "allowed_in": "Raman", "gruneisen_parameter": 1.7, "slope_cm-1_per_GPa": 3.1, "kinetic_energy_and_motion": "Cu 100%"}, {"frequency_cm-1": 97, "symmetry": "Eu", "allowed_in": "infrared", "gruneisen_parameter": 4.4, "slope_cm-1_per_GPa": 8.1, "kinetic_energy_and_motion": "K 63%, Cu 30%"}, {"frequency_cm-1": 105, "symmetry": "A1g", "allowed_in": "Raman", "gruneisen_parameter": 1.8, "slope_cm-1_per_GPa": 3.5, "kinetic_energy_and_motion": "Cu 89%"}, {"frequency_cm-1": 120, "symmetry": "A2u", "allowed_in": "infrared", "gruneisen_parameter": 3.6, "slope_cm-1_per_GPa": 8.2, "kinetic_energy_and_motion": "K 90%"}, {"frequency_cm-1": 155, "symmetry": "Eu", "allowed_in": "infrared", "gruneisen_parameter": 2.4, "slope_cm-1_per_GPa": 7.2, "kinetic_energy_and_motion": "S 84%, Cu 15%; stretches Cu–S"}, {"frequency_cm-1": 202, "symmetry": "A2u", "allowed_in": "infrared", "gruneisen_parameter": 2.16, "slope_cm-1_per_GPa": 8.3, "kinetic_energy_and_motion": "S 74%, Cu 26%; stretches Cu–S"}, {"frequency_cm-1": 262, "symmetry": "Eg", "allowed_in": "Raman", "gruneisen_parameter": 0.91, "slope_cm-1_per_GPa": 4.6, "kinetic_energy_and_motion": "S 74%, Cu 26%; stretches Cu–S"}, {"frequency_cm-1": 277, "symmetry": "Eu", "allowed_in": "infrared", "gruneisen_parameter": 0.92, "slope_cm-1_per_GPa": 4.9, "kinetic_energy_and_motion": "S 76%, Cu 24%; stretches Cu–S"}, {"frequency_cm-1": 279, "symmetry": "A1g", "allowed_in": "Raman", "gruneisen_parameter": 1.16, "slope_cm-1_per_GPa": 6.2, "kinetic_energy_and_motion": "S 89%; stretches Cu–S"}, {"frequency_cm-1": 291, "symmetry": "A2u", "allowed_in": "infrared", "gruneisen_parameter": 1.01, "slope_cm-1_per_GPa": 5.6, "kinetic_energy_and_motion": "S 99%; stretches Cu–S"}], "bulk_modulus_GPa": 52, "percent_change_of_axes_for_1_percent_of_volume": {"a": 0.3, "c": 0.41}}, "structure": {"cell": {"a": 3.849, "c": 9.335}, "sites": [["K", "1a", 0, 0, 0], ["Cu", "4i", 0, 0.5, 0.3402], ["S", "1b", 0, 0, 0.5], ["S", "2h", 0.5, 0.5, 0.2062]], "relaxed_in": "r²SCAN", "starting_structure": "a calculated one from the Materials Project"}, "ground_state": {"method": "r²SCAN", "program": "dft", "energy_above_hull_meV_per_atom": 3, "magnetic_order": "none"}, "notes_on_the_results": {"notes": ["If it's really a metal, free electrons largely hide the infrared lines.", "A separate calculation of its harmonic spectrum, by frozen waves, found no imaginary mode at its own wavevectors."]}, "run_times": {"this_property": ["r²SCAN relaxation in a fixed cell, 5 runs (8 atoms, 648 k-points): from 5 s to 15 s (both of those: 3 steps) on 16 vCPUs, summing to 50 s.", "r²SCAN DFPT Γ-point phonons with their ground state, 3 runs (8 atoms, 648 k-points): 5.9 to 12 min each on 16 vCPUs, summing to 30 min.", "Together these used 8.1 vCPU-hours."]}}